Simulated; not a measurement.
{"formula": "K3InBr4", "space_group": "I4/mmm", "property": "band gap", "method": {"name": "HSE06, without phonons or spin–orbit coupling, but for the values that name the coupling", "program": "dft", "known_error": "In our tests on 31 oxides and halides of Zn, Cd, Ga, In, Ge, Sn or Sb, HSE06's gap was nearly always narrower than the measured one, by 0.55 eV on average."}, "notes": ["Coordinates of k are in the reciprocal axes of the conventional cell."], "structure": {"cell": {"a": 6.537, "c": 13.107}, "sites": [["K", "2a", 0, 0, 0], ["K", "4d", 0, 0.5, 0.25], ["In", "2b", 0, 0, 0.5], ["Br", "4c", 0, 0.5, 0], ["Br", "4e", 0, 0, 0.248]], "relaxed_in": "r²SCAN+rVV10", "starting_structure": "a calculated one from the Alexandria database"}, "values": {"band_gap_eV": 2.98, "gap_type": "indirect, but nearly direct", "valence_top_at": "zone-boundary point k = (0.5, 0.5, 0.5)", "conduction_bottom_at": "zone-boundary point k = (0.5, 0.5, 0)", "least_direct_gap_eV": 3.0, "least_direct_gap_at": "zone-boundary point k = (0.5, 0.5, 0)", "band_gap_with_spin_orbit_eV": 2.9}, "ground_state": {"method": "r²SCAN+rVV10", "program": "dft", "energy_above_hull_meV_per_atom": 17, "band_gap_eV": 2.56, "magnetic_order": "none"}, "notes_on_the_results": {"notes": ["At their nearest, the two edges' k-points lie 0.24 Å⁻¹ apart.", "The gap with spin–orbit coupling is HSE06's, less the 0.08 eV that the coupling takes from the gap in r²SCAN on this structure."]}, "run_times": {"this_property": ["HSE06 single point with band energies (8 atoms, 32 k-points, bands at 2 k-points): 16 s on 16 vCPUs (Intel Xeon).", "r²SCAN single point, 2 runs (8 atoms): 5 s (32 k-points) and 6 s (147 k-points) on 4 vCPUs (AMD EPYC).", "r²SCAN single point with band energies, 2 runs (8 atoms, 32 k-points): 8 s (bands at 18 k-points) and 11 s (bands at 41 k-points) on 4 vCPUs (Intel Xeon).", "r²SCAN+SOC single point with band energies (8 atoms, 32 k-points, with a search for the band edges over many further k-points): 23 s on 16 vCPUs (Intel Xeon).", "Together these used 12 vCPU-minutes.", "Of these, the runs added for a study of the band edges with spin–orbit coupling (methods run: r²SCAN, r²SCAN+SOC) used 8.1 vCPU-minutes.", "A calculation may also rest on runs that weren't added for it."]}}